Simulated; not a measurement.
{"formula": "Rb3Ca2PbBr9", "space_group": "P-3m1", "property": "band gap", "method": {"name": "HSE06, without phonons or spin–orbit coupling, but for the values that name the coupling", "program": "dft", "known_error": "In our tests on ten halides of Tl or Pb, HSE06 without spin–orbit coupling missed the measured gap by 0.3 eV on average, either way."}, "notes": ["The change that spin–orbit coupling makes to the gap is from HSE06 made self-consistent with it.", "In our tests on five halides of Tl or Pb, HSE06's gap with the coupling was 0.4 to 1.0 eV narrower than the measured one."], "structure": {"cell": {"a": 8.078, "c": 9.913}, "sites": [["Rb", "1a", 0, 0, 0], ["Rb", "2d", "1/3", "2/3", 0.3334], ["Ca", "2d", "1/3", "2/3", 0.8405], ["Pb", "1b", 0, 0, 0.5], ["Br", "3e", 0.5, 0, 0], ["Br", "6i", 0.1704, 0.8296, 0.6731]], "relaxed_in": "r²SCAN+rVV10", "starting_structure": "a calculated one from the Alexandria database"}, "values": {"band_gap_eV": 4.83, "gap_type": "indirect", "valence_top_at": "K", "conduction_bottom_at": "A", "least_direct_gap_eV": 4.99, "least_direct_gap_at": "A", "band_gap_with_spin_orbit_eV": 4.07, "least_direct_gap_with_spin_orbit_eV": 4.21}, "ground_state": {"method": "r²SCAN+rVV10", "program": "dft", "energy_above_hull_meV_per_atom": 63, "band_gap_eV": 4.41, "band_gap_with_spin_orbit_eV": 3.63, "magnetic_order": "none"}, "run_times": {"this_property": ["HSE06 single point with band energies, 2 runs (15 atoms): 18 s (9 k-points, bands at 1 k-point) and 21 s (18 k-points, bands at 3 k-points) on 16 vCPUs (Intel Xeon).", "HSE06+SOC single point with band energies (15 atoms, 9 k-points, bands at 1 k-point): 39 s on 32 vCPUs (Intel Xeon).", "Together these used 31 vCPU-minutes."]}}